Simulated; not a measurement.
{"formula": "Cs2Fe2Br7", "space_group": "Cm", "property": "refractive index and optical absorption", "method": {"name": "r²SCAN+U+rVV10 by independent particles, moved to HSE06's gap, without excitons, local fields, phonons or spin–orbit coupling", "program": "dft", "known_error": "We have no test on magnets, and in our tests on 54 other crystals with direct gaps over 1.2 eV, it missed the refractive index measured below the gap by 3% on average."}, "notes": ["In a magnet one shift for all transitions is crude, and those within an ion's own shell, which colour many such crystals, are missing.", "The onsets share the error of HSE06's gap. In our tests on 44 magnetic insulators of 3d metals, HSE06 missed the measured gap, mostly an edge of absorption, by 0.7 eV on average, and was usually too wide.", "Coordinates of k are in the reciprocal axes of the conventional cell.", "The remaining notes are on the crystal's structure and ground state.", "In our tests on five chlorides and bromides, the gap in r²SCAN with a U was up to 1.5 eV too narrow.", "r²SCAN+U+rVV10 can choose the wrong magnetic order, or give one to a crystal that really has none.", "With a U, an order of the d orbitals can distort a crystal far more than it really does."], "caution": "The crystal's structure or ground state is in some doubt; see the notes after the results.", "structure": {"cell": {"a": 12.224, "b": 12.498, "c": 6.422, "beta": 121.52}, "sites": [["Cs", "4b", 0, 0.2047, 0], ["Fe", "2a", 0.2301, 0, 0.6066], ["Fe", "2a", 0.7212, 0, 0.3495], ["Br", "2a", 0.2575, 0, 0.2672], ["Br", "2a", 0.5019, 0, 0.0264], ["Br", "2a", 0.7342, 0, 0.7273], ["Br", "4b", 0.1802, 0.1735, 0.6887], ["Br", "4b", 0.3162, 0.342, 0.3176]], "relaxed_in": "r²SCAN+U+rVV10 (U = 2.5 eV on Fe)", "starting_structure": "a calculated one from the Alexandria database"}, "values": {"refractive_index_at_long_wavelengths": 1.83, "electronic_permittivity": 3.36, "refractive_index_at_589_nm": 2.84, "refractive_index_at_589_nm_by_polarisation": {"at 17° from c": 1.86, "along b": 1.87, "at 48° from a": 4.16}, "birefringence_at_long_wavelengths": 0.144, "birefringence_at_589_nm": 2.294, "abbe_number": null, "onset_of_direct_absorption_at_1_per_μm_eV": 2.12, "onset_above_band_gap_eV": 0.0, "onset_of_direct_absorption_at_10_per_μm_eV": 2.12, "direct_absorption_at_589_nm_per_μm": 0, "efficiency_of_an_ideal_solar_cell_0.5_μm_thick_by_direct_absorption_percent": 9.5}, "ground_state": {"method": "r²SCAN+U+rVV10", "program": "dft", "energy_above_hull_meV_per_atom": 87, "magnetic_order": "ferromagnetic", "kind_of_order_is_decided_in_this_method": false}, "notes_on_the_results": {"notes": ["Every transition is moved up by 0.65 eV, which makes the least direct gap 2.12 eV, as in HSE06. That is also its band gap.", "The transition across r²SCAN+U+rVV10's least direct gap, at the zone-boundary point k = (0.5, 0.5, 0), is weak: its Kane energy 2|p|²/m is 0.40 eV, as a mean over polarisations. No transition at that point up to 3.0 eV higher has a mean Kane energy of 1 eV. But absorption is strong just above that gap, so the transition across the least direct gap doesn't describe the edge.", "Some polarisation reaches 1 per μm at 2.12 eV, and each has done so by 2.96 eV. But they don't all reach it at once until 3.13 eV.", "Up to 9 eV, the mean ε₂, smoothed by 0.1 eV, has peaks of 1.8 at 3.4 eV, 1.2 at 4.4 eV, 1.1 at 5.3 eV and 3.5 at 8.5 eV.", "The mean index doesn't rise from 656 nm to 486, where it is 2.06 and 1.72, so it has no Abbe number.", "Sunlight (AM1.5G) offers 12.0 mA/cm² above the band gap of 2.12 eV, of which a film 500 nm thick on a mirror, with no reflection at its front, absorbs 5.7. With only the radiative loss of a perfect absorber with that gap, a film's efficiency would be 9.5%.", "The remaining notes are on the crystal's structure and ground state.", "The crystal's relaxation moved far from the starting structure.", "The crystal's relaxation began in space group C2/m with 11 atoms in the primitive cell, and didn't keep that symmetry.", "The magnetic order is undecided, since an order that lay near or below parallel spins in rougher runs has no final run on this structure."]}, "run_times": {"this_property": ["HSE06 single point with band energies (11 atoms, 18 k-points, bands at 6 k-points, spin-polarised): 86 s on 16 vCPUs (Intel Xeon).", "r²SCAN+U+rVV10 single point with independent-particle optics (11 atoms, 96 k-points, 24-point k-mesh for the optics, 135 bands, k·p interpolation between the k-points, spin-polarised): 58 s on 16 vCPUs (Intel Xeon).", "r²SCAN+U+rVV10 single point with independent-particle optics (11 atoms, 96 k-points, 1 k-point for the optics, 30 empty bands, spin-polarised): 95 s on 16 vCPUs (Intel Xeon).", "Together these used 64 vCPU-minutes."]}}